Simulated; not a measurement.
{"formula": "ZnGa3Al2", "space_group": "P-1", "property": "Bader charges", "method": {"name": "r²SCAN, with Bader's analysis of the density", "program": "our DFT code", "known_error": "In our tests on over 100 crystals, our DFT code's and VASP's mean charges of an element differed by 0.01 e in the median, and by about 0.3 e at most, in perchlorates, where our DFT code's match a calculation with all the electrons."}, "notes": ["Sites are numbered by element in the order of the structure's list, and are given only where an element's atoms differ by 0.05 e or more.", "A Bader charge is not an oxidation state: in a salt it's usually smaller, and in an alloy it also counts how the atoms share the space.", "Our own script averages the atoms' charges, and gives any maximum of the density on a bond between two like atoms of a non-metal or metalloid to those atoms.", "Electrons between the atoms, as in an electride, count as an atom's unless the density has a maximum there.", "The remaining notes are on the crystal's structure and ground state.", "The crystal's structure is within 0.1 Å of space group C2/m."], "caution": "The crystal's structure or ground state is in some doubt; see the notes after the results.", "values": {"mean_charges_e": {"Zn": -0.04, "Ga": -0.57, "Al": 0.88}, "charges_of_unlike_sites_e": {"Ga1": -0.27, "Ga2": -0.72}, "mean_basin_volumes_Å3": {"Zn": 15.5, "Ga": 19.8, "Al": 13.0}}, "structure": {"cell": {"a": 3.07, "b": 4.485, "c": 7.478, "alpha": 92.49, "beta": 101.46, "gamma": 90.3}, "sites": [["Zn", "1a", 0, 0, 0], ["Ga", "1e", 0.5, 0.5, 0], ["Ga", "2i", 0.1574, 0.3311, 0.3225], ["Al", "2i", 0.342, 0.1679, 0.675]], "relaxed_in": "r²SCAN", "starting_structure": "a calculated one from the Alexandria database"}, "ground_state": {"method": "r²SCAN", "program": "our DFT code", "energy_above_hull_meV_per_atom": 113, "magnetic_order": "none"}, "notes_on_the_results": {"notes": ["The remaining notes are on the crystal's structure and ground state.", "Started from a learned potential's guess instead, DFT relaxes the crystal into another form, with space group P2/m and 16.40 Å³ per atom, which is 10 meV per atom lower, and which the energy above the hull doesn't count."]}, "run_times": {"this_property": ["Our DFT code, r²SCAN single point with Bader charges (6 atoms, 936 k-points): 18 s on 16 vCPUs (AMD EPYC)."]}}